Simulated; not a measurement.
{"formula": "La2Ag2Zn", "space_group": "C2/m", "property": "electric field gradients and quadrupole couplings", "method": {"name": "r²SCAN", "program": "dft", "known_error": "These runs use the DFT code's usual PAW data, as the ground state did."}, "notes": ["The gradients are for atoms at rest. Vzz is the tensor's principal value of largest size. A coupling is the size of eQVzz/h, for the isotope's tabulated quadrupole moment Q (Stone, IAEA, INDC(NDS)-0833, 2021). A site's number counts its element's sites in the structure's order.", "The gradients are those of the magnetic state, whose order, uneven filling of the orbitals or slight distortion can give a site a gradient or an asymmetry that the structure's symmetry forbids. Where it makes a site's atoms differ, the largest is given. An NQR line leaves out the hyperfine field of that order, which would split it."], "caution": "Some of these results are doubtful; see the notes after them.", "structure": {"cell": {"a": 10.924, "b": 4.6, "c": 11.35, "beta": 115.93}, "sites": [["La", "4i", 0.0236, 0, 0.3459], ["La", "4i", 0.1963, 0, 0.114], ["Ag", "4i", 0.3529, 0, 0.4353], ["Ag", "4i", 0.4888, 0, 0.1196], ["Zn", "4i", 0.2731, 0, 0.6547]], "relaxed_in": "r²SCAN", "starting_structure": "a calculated one from the Alexandria database"}, "values": {"sites": {"La1": {"Vzz_1e21_V_per_m2": 5.85, "asymmetry": 0.77, "Vzz_axis": "at 67° to its shortest bond (to Zn)", "isotope": "139La", "quadrupole_coupling_size_MHz": 29.1, "highest_NQR_line_MHz": 5.85}, "La2": {"Vzz_1e21_V_per_m2": 8.01, "asymmetry": 0.29, "Vzz_axis": "along a (towards a neighbouring Ag)", "isotope": "139La", "quadrupole_coupling_size_MHz": 39.9, "highest_NQR_line_MHz": 8.48}, "Ag1": {"Vzz_1e21_V_per_m2": 6.05, "asymmetry": 0.53}, "Ag2": {"Vzz_1e21_V_per_m2": -9.22, "asymmetry": 0.44}, "Zn": {"Vzz_1e21_V_per_m2": 4.24, "asymmetry": 0.32, "isotope": "67Zn", "quadrupole_coupling_size_MHz": 12.5, "highest_NQR_line_MHz": 3.68}}}, "ground_state": {"method": "r²SCAN", "program": "dft", "energy_above_hull_meV_per_atom": 25, "magnetic_order": "ferromagnetic", "kind_of_order_is_decided_in_this_method": false}, "notes_on_the_results": {"notes": ["At Ag1, Ag2 and Zn, a coarser mesh of k-points may change the gradient by up to a quarter, or by 0.04 × 10²¹ V/m² where it is small.", "The remaining notes are on the crystal's structure and ground state.", "The magnetic order is undecided, since a rougher run with opposed spins, which are slight within the atomic spheres, ended near or below parallel spins and wasn't followed up. DFT often gives a metal weak moments that the real one lacks, so this one's may not be real."]}, "run_times": {"this_property": ["r²SCAN single point with electric field gradients (10 atoms, 1,620 k-points, spin-polarised): 10 min on 16 vCPUs (Intel Xeon).", "r²SCAN single point with electric field gradients on a coarser k-mesh as a check (10 atoms, 864 k-points, spin-polarised): 8.2 min on 16 vCPUs (Intel Xeon).", "Together these used 5.0 vCPU-hours."]}}